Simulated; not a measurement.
{"formula": "Ti5Fe4Au", "space_group": "P4/mmm", "property": "altermagnetism and spin splitting", "method": {"name": "r²SCAN", "program": "dft", "known_error": "Its classing of a given order agreed with a second analysis for all 137 antiferromagnets in our tests, so it is as sure as the calculated order and structure."}, "notes": ["In the calculated order, spins are parallel out to 6.03 Å, and opposed in all of the Fe2–Fe2 pairs at 6.60 Å and in none of the Fe1–Fe2 pairs at 6.73 Å. An element's sites are numbered as they come in the structure. The real crystal's pattern can be another.", "The values leave out spin–orbit coupling.", "The remaining notes are on the crystal's structure and ground state.", "r²SCAN puts the magnetic metals Cr, Fe and Co too low in energy beside many of their compounds, so one that has been made can seem unstable, most of all where that element is among its competing phases.", "r²SCAN can give a metal moments that are too large, or that the real one lacks, and can choose the wrong order."], "structure": {"cell": {"a": 3.013, "c": 15.631}, "sites": [["Ti", "1a", 0, 0, 0], ["Ti", "2g", 0, 0, 0.1902], ["Ti", "2g", 0, 0, 0.379], ["Fe", "2h", 0.5, 0.5, 0.0957], ["Fe", "2h", 0.5, 0.5, 0.289], ["Au", "1d", 0.5, 0.5, 0.5]], "relaxed_in": "r²SCAN", "starting_structure": "a calculated one from the Alexandria database"}, "values": {"is_altermagnet": false, "largest_spin_moment_within_a_sphere_μB": 1.86}, "ground_state": {"method": "r²SCAN", "program": "dft", "energy_above_hull_meV_per_atom": 30, "magnetic_order": "antiferromagnetic"}, "notes_on_the_results": {"notes": ["It isn't an altermagnet, since a translation takes one spin's atoms to the other's, which makes the two spins' bands the same at every k-point. None of the orders that were searched is one."]}}